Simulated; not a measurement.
{"formula": "SrCa4Se5", "space_group": "C2/m", "property": "infrared spectrum", "method": {"name": "r²SCAN+rVV10, from the harmonic vibrations at Γ and the Born charges, with the response to a field in r²SCAN", "program": "dft", "known_error": "In our tests of r²SCAN on 200 measured infrared and Raman lines of 41 crystals, half of the frequencies were within 1.6% and nine in ten within 7%, soft ones worst, but no intensity was compared with a measurement."}, "notes": ["By symmetry, the optical modes are 8Ag + 4Bg, seen in Raman spectra alone; and 5Au + 10Bu, seen in infrared spectra alone.", "Only a few kinds of bond are examined in naming a mode's motion, so it may also stretch others.", "The lines are at their harmonic, transverse frequencies. Stability away from Γ wasn't calculated. Intensities are areas, averaged over directions and for a mole of the formula as it's written. A relative one has the largest as 100, and is null where symmetry forbids the line. Brackets give the direction of the field that is absorbed. Only the main shares of the kinetic energy are given.", "The remaining notes are on the crystal's structure and ground state.", "The gap in r²SCAN+rVV10 is typically 20 to 30% too narrow, by our tests."], "caution": "Some of these results are doubtful; see the notes after them.", "values": {"infrared_active_lines": 15, "strongest_line_cm-1": 180, "its_intensity_km_per_mol": 800, "total_intensity_km_per_mol": 2778, "highest_polar_longitudinal_frequency_cm-1": 260, "lines": [{"frequency_cm-1": 81, "symmetry": "Au (∥ b)", "relative_intensity": 0, "raman_active": false, "kinetic_energy": "Se 57%, Sr 29%"}, {"frequency_cm-1": 89, "symmetry": "Bg", "relative_intensity": null, "raman_active": true, "kinetic_energy": "Se 74%, Ca 26%"}, {"frequency_cm-1": 94, "symmetry": "Bu (⊥ b)", "relative_intensity": 0, "raman_active": false, "kinetic_energy": "Se 57%, Sr 27%, Ca 15%"}, {"frequency_cm-1": 103, "symmetry": "Ag", "relative_intensity": null, "raman_active": true, "kinetic_energy": "Se 77%, Ca 23%"}, {"frequency_cm-1": 106, "symmetry": "Bu (⊥ b)", "relative_intensity": 2, "raman_active": false, "kinetic_energy": "Se 59%, Sr 29%"}, {"frequency_cm-1": 114, "symmetry": "Au (∥ b)", "relative_intensity": 1, "raman_active": false, "kinetic_energy": "Se 85%"}, {"frequency_cm-1": 117, "symmetry": "Ag", "relative_intensity": null, "raman_active": true, "kinetic_energy": "Se 80%, Ca 20%"}, {"frequency_cm-1": 124, "symmetry": "Bg", "relative_intensity": null, "raman_active": true, "kinetic_energy": "Se 87%"}, {"frequency_cm-1": 134, "symmetry": "Bu (⊥ b)", "relative_intensity": 4, "raman_active": false, "kinetic_energy": "Se 84%"}, {"frequency_cm-1": 139, "symmetry": "Au (∥ b)", "relative_intensity": 2, "raman_active": false, "kinetic_energy": "Sr 45%, Se 36%, Ca 19%", "motion": "stretches Sr–Se"}, {"frequency_cm-1": 142, "symmetry": "Bu (⊥ b)", "relative_intensity": 4, "raman_active": false, "kinetic_energy": "Se 83%"}, {"frequency_cm-1": 146, "symmetry": "Ag", "relative_intensity": null, "raman_active": true, "kinetic_energy": "Se 83%, Ca 17%"}, {"frequency_cm-1": 152, "symmetry": "Ag", "relative_intensity": null, "raman_active": true, "kinetic_energy": "Se 97%"}, {"frequency_cm-1": 155, "symmetry": "Bg", "relative_intensity": null, "raman_active": true, "kinetic_energy": "Ca 88%", "motion": "stretches Ca–Se"}, {"frequency_cm-1": 156, "symmetry": "Bu (⊥ b)", "relative_intensity": 5, "raman_active": false, "kinetic_energy": "Se 45%, Sr 38%, Ca 17%", "motion": "stretches Sr–Se"}, {"frequency_cm-1": 166, "symmetry": "Bu (⊥ b)", "relative_intensity": 24, "raman_active": false, "kinetic_energy": "Se 60%, Sr 30%", "motion": "stretches Sr–Se"}, {"frequency_cm-1": 166, "symmetry": "Ag", "relative_intensity": null, "raman_active": true, "kinetic_energy": "Ca 83%, Se 17%", "motion": "stretches Ca–Se"}, {"frequency_cm-1": 172, "symmetry": "Au (∥ b)", "relative_intensity": 13, "raman_active": false, "kinetic_energy": "Ca 68%, Se 30%", "motion": "stretches Ca–Se"}, {"frequency_cm-1": 175, "symmetry": "Bu (⊥ b)", "relative_intensity": 85, "raman_active": false, "kinetic_energy": "Ca 65%, Se 32%", "motion": "stretches Ca–Se"}, {"frequency_cm-1": 179, "symmetry": "Bu (⊥ b)", "relative_intensity": 84, "raman_active": false, "kinetic_energy": "Ca 59%, Se 36%", "motion": "stretches Ca–Se"}, {"frequency_cm-1": 179, "symmetry": "Bg", "relative_intensity": null, "raman_active": true, "kinetic_energy": "Ca 72%, Se 28%", "motion": "stretches Ca–Se"}, {"frequency_cm-1": 180, "symmetry": "Au (∥ b)", "relative_intensity": 100, "raman_active": false, "kinetic_energy": "Ca 65%, Se 32%", "motion": "stretches Ca–Se"}, {"frequency_cm-1": 183, "symmetry": "Ag", "relative_intensity": null, "raman_active": true, "kinetic_energy": "Ca 68%, Se 32%", "motion": "stretches Ca–Se"}, {"frequency_cm-1": 209, "symmetry": "Bu (⊥ b)", "relative_intensity": 16, "raman_active": false, "kinetic_energy": "Ca 79%", "motion": "stretches Ca–Se"}, {"frequency_cm-1": 220, "symmetry": "Bu (⊥ b)", "relative_intensity": 6, "raman_active": false, "kinetic_energy": "Ca 83%", "motion": "stretches Ca–Se"}, {"frequency_cm-1": 222, "symmetry": "Ag", "relative_intensity": null, "raman_active": true, "kinetic_energy": "Ca 90%", "motion": "stretches Ca–Se"}, {"frequency_cm-1": 230, "symmetry": "Ag", "relative_intensity": null, "raman_active": true, "kinetic_energy": "Ca 96%", "motion": "stretches Ca–Se"}]}, "structure": {"cell": {"a": 14.016, "b": 4.225, "c": 10.356, "beta": 119.49}, "sites": [["Sr", "2a", 0, 0, 0], ["Ca", "4i", 0.2005, 0, 0.7968], ["Ca", "4i", 0.4012, 0, 0.5994], ["Se", "2c", 0, 0, 0.5], ["Se", "4i", 0.203, 0, 0.3069], ["Se", "4i", 0.3953, 0, 0.1047]], "relaxed_in": "r²SCAN+rVV10", "starting_structure": "a calculated one from the Alexandria database"}, "ground_state": {"method": "r²SCAN+rVV10", "program": "dft", "energy_above_hull_meV_per_atom": 9, "magnetic_order": "none"}, "notes_on_the_results": {"notes": ["The second strongest line, at 175 cm⁻¹, is 85% as strong as the strongest, so a small error could make them change places.", "The Born charges, as means over directions and each element's atoms, are 2.36 for Sr, 2.33 for Ca and −2.33 for Se."]}, "run_times": {"this_property": ["r²SCAN+rVV10 finite-difference Γ-point phonons with their ground state (10 atoms, 36 k-points): 50 s on 16 vCPUs (AMD EPYC).", "r²SCAN DFPT permittivity and Born charges with their ground state (10 atoms, 36 k-points, further k-points of its own for the field's response): 21 s on 16 vCPUs (AMD EPYC).", "Together these used 19 vCPU-minutes."]}}